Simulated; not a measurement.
{"formula": "Ca2IrAl3", "space_group": "R-3m", "property": "orbital make-up of the electronic states", "method": {"name": "r²SCAN, with Löwdin's projections of the states", "program": "our DFT code", "known_error": "In our tests on 61 crystals, our DFT code and VASP agreed within 0.05 eV on a centre and 1 point on a share nine times in ten, but another choice of orbitals often changes a share by 10 to 60% of itself, and typically moves a centre by 0.1 eV, or by 0.3 for an early metal's d and 0.7 for a metal's p."}, "notes": ["Our DFT code projects the states on free atoms' orbitals, made orthogonal by Löwdin's method, and our own script averages over energy, so counts and shares are approximate.", "A shell's centre is the mean energy of the middle 80% of its filled states, over all its element's atoms, and its marks are the means around their 10% and 90% points. Its count includes its share of the bonds, so a formally empty shell has one too.", "Energies are from the Fermi level, and states are counted down to −12 eV, or −17 for Al 3p. A shell may have gaps between its marks, so its centre is a mean and needn't be a level. Weight in a distant band can pull a mark far out, and the centre too.", "Densities of states are of both spins, and are converged to about 5%, except beside narrow peaks and in dips. Those at the Fermi level are averaged over about 0.1 eV, so beside a steep edge they take in its tail.", "The rest of the states lies in shells that aren't named, such as most elements' outer s, or in no orbital, as between the atoms. Most metals' empty p shells aren't projected on, so their neighbours' counts and shares take in part of that weight.", "The empty d shell of Ca is projected on for the shares, and not for the counts.", "The d shell of Ca is wide enough to take in part of the neighbours' states, so its weight at the Fermi level can be too high.", "These states are calculated without spin–orbit coupling, which would split Ir 5d."], "caution": "The crystal's structure or ground state is in some doubt; see the notes after the results.", "values": {"filled_shells": {"Ir 5d": {"electrons_per_atom": 8.3, "centre_eV": -2.45, "lower_mark_eV": -4.0, "upper_mark_eV": -0.9}, "Al 3p": {"electrons_per_atom": 2.6, "centre_eV": -2.83, "lower_mark_eV": -6.5, "upper_mark_eV": -0.5}}, "states_at_the_fermi_level_per_eV_per_atom": 0.45, "mean_states_per_eV_per_atom_in_ranges_from_the_fermi_level": {"−1.5 to 0 eV": 0.53, "−0.3 to 0 eV": 0.5, "0 to 0.3 eV": 0.46, "0 to 1.5 eV": 0.46}, "shares_at_the_fermi_level_percent": {"Al 3p": 42, "Ca 3d": 25, "Ir 5d": 20, "the rest": 12}, "states_at_the_fermi_level_per_eV_per_atom_of_its_element": {"Ca 3d": 0.34, "Ir 5d": 0.55, "Al 3p": 0.38}}, "structure": {"cell": {"a": 5.502, "c": 13.283}, "sites": [["Ca", "6c", 0, 0, 0.3722], ["Ir", "3a", 0, 0, 0], ["Al", "9d", 0.5, 0, 0.5]], "relaxed_in": "r²SCAN", "starting_structure": "a calculated one from the Alexandria database"}, "ground_state": {"method": "r²SCAN", "program": "our DFT code", "energy_above_hull_meV_per_atom": 94, "magnetic_order": "none"}, "notes_on_the_results": {"notes": ["Within 1.5 eV of the Fermi level the density of states, per eV and atom and averaged over about 0.1 eV, is highest (0.71) at the upper end of that range. Within 1.5 eV of the Fermi level it is lowest (0.34) at −1.10 eV.", "The remaining notes are on the crystal's structure and ground state.", "The crystal lies 94 meV per atom above another structure of this formula, one from OQMD in space group P6_3/mmc."]}, "run_times": {"this_property": ["Our DFT code, r²SCAN single point with density of states, 2 runs (6 atoms, 8×8×8 k-mesh, 15×15×15 k-mesh for the density of states): 13 to 15 s each on 16 vCPUs (Intel Xeon).", "Of these, the runs added for the analysis of the shells (methods run: r²SCAN) used 3.5 vCPU-minutes.", "Of these, the runs added for the analysis of the Fermi level (methods run: r²SCAN) used 4.0 vCPU-minutes.", "A calculation may also rest on runs that weren't added for it."]}}